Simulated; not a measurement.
{"material": "amorphous SiO₂/largely crystalline HfO₂ with an oxide layer of 50% Ca and 50% U", "family": "dipole layers between amorphous silica and largely crystalline hafnia", "design": {"dopant": "U", "codopant": "Ca", "share": 50}, "added_cations_1e14_per_cm2": {"Ca": 3.63, "U": 3.63}, "method": "Learned potentials made this structure. NEP89 quenched the two films, and PET-MAD relaxed them, and then, with every mass set to 25 u, melted the middle of the stack at 5000 K, held it at 3200 K for 4.5 ps, cooled it to 1400 K in 9 ps and then to 100 K, and relaxed it. r²SCAN at 500 eV (PAW, Γ point, dipole correction) then relaxed it for up to 12 steps, towards 0.12 eV/Å. Atoms tagged 0 stayed where the potentials put them, and those tagged 2 moved as one body. The undoped stacks' and crystalline oxides' values were calculated beforehand in the DFT code, with the same PAW files. A threshold shift is the vacuum step of a blank, which is the same stack with a layer of HfO₂, less this stack's.", "check_against_measurements": "This method missed its check: for six elements, differences between mean shifts were 0.32 V off, where 0.25 was allowed and predicting no change gives 0.44. That supports a large change's direction, and not its size. The other quantities are unchecked. No measured shift was compared for Ca. No measured shift was compared for U.", "limits": "There is no silicon channel, gate metal or fixed charge, and the layer was put at the interface by hand. The potentials have no explicit long-range electrostatics. PET-MAD's energies favour large dipoles more than r²SCAN's do, so it probably exaggerates differences between layers. The slab's free faces can set its gap. The melt's height is fixed by an assumed volume for each oxide, which the added thickness mostly repeats.", "note": "This is one small glass. Its step scatters from glass to glass by 0.6 to 1.2 V, depending on the layer, so only the mean of many is a prediction. A state's shares are as the DFT code divides it among the atoms, and another division would give other shares.", "zero_of_the_shifts": "The blank only adds HfO₂ to HfO₂, which should shift nothing, yet its vacuum step lies 0.26 ± 0.05 V from that of the stack with no layer, for an unknown cause. So the zero of these shifts is unsure by about that much, and those from the blank were mostly more negative than the measured ones.", "threshold_shift_of_all_cells_V": {"mean": -0.321, "standard_error": 0.074, "cells": 124, "mean_from_the_stack_with_no_layer": -0.041}, "r2SCAN": {"vacuum_step_hafnia_less_silica_eV": -1.179, "slab_gap_eV": 1.605, "highest_filled_state_shares": {"O": 0.94, "Si": 0.0, "Hf": 0.05, "U": 0.01, "Ca": 0.0}, "lowest_empty_state_shares": {"O": 0.09, "Si": 0.0, "Hf": 0.0, "U": 0.91, "Ca": 0.0}, "threshold_shift_V": -0.346, "largest_force_left_eV_per_angstrom": 0.28, "dopants": {"Ca": {"effective_coordination_number": 5.24, "oxygen_bond_angstrom": 2.414, "share_of_its_oxygens_on_Si": 0.4, "share_of_its_oxygens_on_Hf": 0.7}, "U": {"effective_coordination_number": 4.11, "oxygen_bond_angstrom": 1.99, "share_of_its_oxygens_on_Si": 0.39, "share_of_its_oxygens_on_Hf": 0.39}}, "Si_O_Si_bridges": 39, "oxygens_on_one_Si": 19, "O_O_bonds": 0}, "structure_from_the_learned_potentials": {"cell_angstrom": [10.5, 10.5, 29.0], "elements": "O Si Si O O O Si O O O O Si O Si Si O Si Si O O O Si Si O O O O O O O O O Si O O O Si Si O O O Si O O O O Si O Si O Si O O O O Si O O Si Si O O Si Si O O Si O Si O O O Hf O O Hf O O Hf O O O Hf Hf Hf O O Hf O O Hf O O Hf O O O Hf O O O O O O Hf Hf O O O O O O O O O O O Hf Hf O O O O O O Hf Hf O O Hf O O Hf Hf Hf O O O O Hf O Hf Hf Hf O U O Ca U O O O O O O O Ca O O O Ca O O Ca O U U O", "tags": "110111100111101011111011101101111001010000000011000001100111110010010000122122112221122122111222111111122111211212221221112122122211222221111221111111111111111111111111", "positions_angstrom": [[1.498, 2.497, 9.344], [2.293, 8.537, 9.089], [0.545, 3.571, 8.657], [3.337, 3.652, 11.0], [10.433, 4.494, 9.84], [8.562, 5.112, 11.634], [9.472, 5.539, 15.115], [4.433, 6.752, 5.07], [5.133, 9.379, 5.566], [9.975, 2.189, 12.911], [4.838, 5.475, 9.276], [9.639, 5.686, 10.578], [7.679, 2.62, 11.74], [8.955, 9.348, 6.707], [5.602, 10.056, 14.642], [5.259, 4.156, 5.126], [0.263, 8.379, 11.34], [0.409, 0.456, 16.795], [10.078, 6.821, 16.013], [7.498, 10.324, 9.616], [0.377, 1.062, 20.29], [8.358, 6.497, 7.961], [4.105, 0.458, 12.04], [0.095, 5.136, 13.982], [3.997, 1.874, 9.031], [4.256, 7.725, 7.508], [8.854, 6.57, 9.468], [0.096, 6.769, 11.278], [6.817, 6.023, 7.884], [4.133, 10.044, 15.485], [6.043, 4.608, 12.426], [0.384, 8.718, 12.926], [4.51, 0.336, 9.05], [9.848, 2.943, 7.683], [9.446, 10.3, 7.921], [6.3, 0.922, 15.162], [4.066, 5.213, 5.504], [2.896, 2.348, 10.152], [5.896, 3.523, 7.537], [5.955, 1.586, 5.611], [10.474, 4.151, 5.394], [6.244, 3.152, 5.991], [1.408, 8.662, 7.744], [2.59, 8.597, 5.503], [10.284, 9.016, 5.781], [8.441, 7.936, 7.281], [7.263, 4.147, 11.444], [8.21, 0.176, 12.35], [6.064, 0.06, 6.225], [7.864, 3.404, 5.804], [1.165, 8.214, 6.211], [2.559, 4.74, 5.057], [1.379, 4.453, 7.56], [6.1, 7.948, 10.509], [2.001, 5.991, 17.897], [1.242, 4.994, 6.008], [0.971, 6.608, 6.04], [2.684, 6.941, 9.212], [8.924, 1.597, 11.864], [9.111, 10.424, 9.512], [8.106, 6.214, 14.613], [6.959, 4.155, 9.844], [9.262, 3.897, 6.468], [3.867, 6.323, 8.297], [3.368, 9.717, 8.937], [5.434, 0.229, 7.724], [4.122, 8.143, 5.91], [5.046, 0.069, 10.64], [6.134, 4.733, 8.598], [9.126, 5.378, 7.11], [7.634, 10.082, 6.068], [3.843, 5.244, 7.103], [5.585, 6.412, 19.524], [5.524, 7.621, 22.127], [5.523, 10.344, 21.933], [0.405, 3.187, 14.377], [9.024, 7.62, 22.125], [7.276, 5.135, 23.888], [1.035, 7.668, 17.17], [9.574, 1.237, 10.366], [9.026, 10.344, 21.934], [0.273, 2.694, 23.938], [9.024, 3.842, 23.515], [8.38, 7.652, 18.77], [4.869, 1.702, 16.479], [3.773, 5.135, 23.888], [9.022, 2.37, 22.125], [4.885, 8.627, 17.169], [3.773, 7.943, 23.94], [7.273, 2.693, 23.943], [9.062, 4.502, 19.759], [8.891, 2.678, 18.955], [7.711, 9.567, 19.339], [9.025, 9.091, 23.517], [0.274, 7.943, 23.939], [0.275, 10.386, 23.89], [4.512, 3.365, 15.299], [2.029, 5.165, 19.807], [10.315, 8.316, 18.576], [2.926, 8.514, 17.65], [4.72, 5.027, 18.268], [0.728, 9.519, 15.974], [4.93, 8.51, 19.427], [0.273, 5.136, 23.888], [2.025, 3.841, 23.514], [9.019, 0.76, 19.57], [3.43, 3.569, 20.123], [2.109, 7.213, 15.34], [7.274, 10.384, 23.89], [3.852, 0.827, 20.174], [6.244, 2.554, 17.57], [9.026, 5.095, 21.93], [4.736, 1.868, 12.642], [2.025, 10.344, 21.933], [5.524, 5.095, 21.932], [5.524, 2.37, 22.127], [6.833, 4.469, 19.727], [5.524, 3.842, 23.515], [7.273, 6.506, 22.414], [2.252, 2.99, 13.577], [7.399, 6.895, 20.34], [6.251, 8.726, 15.325], [2.025, 2.369, 22.125], [9.458, 0.388, 17.599], [3.774, 2.694, 23.941], [3.774, 1.255, 22.416], [5.773, 10.315, 19.771], [7.274, 7.943, 23.942], [2.023, 5.095, 21.932], [2.024, 9.091, 23.516], [0.275, 6.021, 20.345], [3.634, 2.466, 17.875], [0.273, 6.505, 22.414], [5.525, 9.091, 23.517], [0.272, 1.255, 22.415], [2.023, 7.621, 22.123], [3.774, 10.385, 23.891], [9.355, 4.029, 15.742], [5.36, 10.032, 13.002], [2.166, 2.009, 19.353], [0.886, 3.586, 19.351], [7.273, 1.255, 22.416], [3.773, 6.506, 22.414], [5.266, 3.334, 19.195], [7.08, 1.324, 20.296], [4.057, 3.688, 13.043], [9.527, 9.115, 10.493], [8.994, 8.349, 14.493], [3.354, 5.139, 16.238], [3.644, 6.5, 20.314], [5.334, 0.009, 17.789], [3.787, 7.899, 13.439], [2.898, 10.338, 13.089], [0.154, 1.617, 15.697], [6.5, 7.386, 17.891], [1.586, 0.752, 17.857], [8.376, 2.349, 16.716], [1.555, 8.844, 10.495], [7.465, 8.104, 12.87], [1.919, 4.03, 16.017], [2.645, 8.952, 19.962], [3.689, 5.373, 13.905], [8.923, 5.758, 18.35], [6.019, 6.653, 13.969], [4.599, 6.572, 16.158], [7.029, 9.256, 11.368], [2.363, 8.814, 14.217], [2.826, 1.078, 11.143]]}, "structure_after_r2SCAN": {"cell_angstrom": [10.5, 10.5, 29.0], "elements": "O Si Si O O O Si O O O O Si O Si Si O Si Si O O O Si Si O O O O O O O O O Si O O O Si Si O O O Si O O O O Si O Si O Si O O O O Si O O Si Si O O Si Si O O Si O Si O O O Hf O O Hf O O Hf O O O Hf Hf Hf O O Hf O O Hf O O Hf O O O Hf O O O O O O Hf Hf O O O O O O O O O O O Hf Hf O O O O O O Hf Hf O O Hf O O Hf Hf Hf O O O O Hf O Hf Hf Hf O U O Ca U O O O O O O O Ca O O O Ca O O Ca O U U O", "tags": "110111100111101011111011101101111001010000000011000001100111110010010000122122112221122122111222111111122111211212221221112122122211222221111221111111111111111111111111", "positions_angstrom": [[1.461, 2.457, 9.327], [2.287, 8.516, 9.079], [0.545, 3.571, 8.657], [3.356, 3.616, 10.899], [10.462, 4.489, 9.85], [8.566, 5.028, 11.618], [9.42, 5.426, 15.014], [4.433, 6.752, 5.07], [5.133, 9.379, 5.566], [9.936, 2.106, 12.904], [4.84, 5.474, 9.277], [9.629, 5.657, 10.578], [7.65, 2.532, 11.72], [8.955, 9.348, 6.707], [5.677, 9.958, 14.481], [5.259, 4.156, 5.126], [0.239, 8.357, 11.302], [0.447, 0.31, 16.614], [9.978, 6.733, 15.923], [7.489, 10.323, 9.569], [0.446, 0.883, 20.051], [8.358, 6.497, 7.961], [4.107, 0.387, 11.958], [0.05, 5.063, 13.878], [3.954, 1.847, 8.953], [4.256, 7.725, 7.508], [8.837, 6.542, 9.476], [0.071, 6.749, 11.28], [6.817, 6.023, 7.884], [4.207, 9.953, 15.319], [6.034, 4.527, 12.356], [0.361, 8.716, 12.881], [4.486, 0.319, 9.007], [9.848, 2.943, 7.683], [9.446, 10.3, 7.921], [6.372, 0.827, 14.978], [4.066, 5.213, 5.504], [2.874, 2.302, 10.082], [5.896, 3.523, 7.537], [5.955, 1.586, 5.611], [10.474, 4.151, 5.394], [6.244, 3.152, 5.991], [1.408, 8.662, 7.744], [2.59, 8.597, 5.503], [10.284, 9.016, 5.781], [8.441, 7.936, 7.281], [7.277, 4.063, 11.403], [8.198, 0.076, 12.351], [6.064, 0.06, 6.225], [7.864, 3.404, 5.804], [1.165, 8.214, 6.211], [2.559, 4.74, 5.057], [1.379, 4.453, 7.56], [6.006, 7.932, 10.417], [1.993, 5.866, 17.676], [1.242, 4.994, 6.008], [0.971, 6.608, 6.04], [2.676, 6.924, 9.209], [8.887, 1.501, 11.865], [9.103, 10.414, 9.494], [8.037, 6.061, 14.523], [6.968, 4.108, 9.815], [9.262, 3.897, 6.468], [3.867, 6.323, 8.297], [3.354, 9.695, 8.926], [5.434, 0.229, 7.724], [4.122, 8.143, 5.91], [5.052, 0.052, 10.568], [6.134, 4.733, 8.598], [9.126, 5.378, 7.11], [7.634, 10.082, 6.068], [3.843, 5.244, 7.103], [5.657, 6.16, 19.225], [5.62, 7.421, 21.876], [5.619, 10.144, 21.683], [0.427, 3.13, 14.29], [9.12, 7.42, 21.875], [7.372, 4.934, 23.638], [1.029, 7.526, 16.991], [9.571, 1.196, 10.378], [9.122, 10.144, 21.683], [0.369, 2.494, 23.688], [9.12, 3.641, 23.264], [8.435, 7.417, 18.534], [4.853, 1.534, 16.256], [3.869, 4.935, 23.638], [9.118, 2.17, 21.875], [4.928, 8.483, 16.98], [3.869, 7.743, 23.69], [7.37, 2.493, 23.693], [9.513, 4.263, 19.551], [8.969, 2.479, 18.767], [7.767, 9.354, 19.106], [9.121, 8.89, 23.266], [0.371, 7.743, 23.689], [0.371, 10.185, 23.64], [4.492, 3.273, 15.117], [2.219, 5.003, 19.557], [10.372, 8.179, 18.435], [2.946, 8.372, 17.356], [4.574, 4.815, 17.955], [0.748, 9.385, 15.766], [4.943, 8.344, 19.12], [0.369, 4.935, 23.638], [2.121, 3.64, 23.264], [9.077, 0.555, 19.339], [3.468, 3.362, 19.892], [2.036, 7.063, 15.114], [7.37, 10.183, 23.64], [3.916, 0.672, 19.936], [6.233, 2.407, 17.319], [9.122, 4.894, 21.68], [4.758, 1.762, 12.62], [2.121, 10.143, 21.683], [5.621, 4.895, 21.682], [5.621, 2.17, 21.877], [6.653, 4.343, 19.382], [5.621, 3.641, 23.265], [7.37, 6.306, 22.164], [2.245, 2.926, 13.4], [7.43, 6.715, 20.087], [6.356, 8.632, 15.123], [2.121, 2.169, 21.875], [9.472, 0.21, 17.351], [3.87, 2.494, 23.691], [3.87, 1.054, 22.166], [5.867, 10.091, 19.544], [7.371, 7.742, 23.692], [2.119, 4.894, 21.681], [2.12, 8.89, 23.265], [0.448, 5.837, 20.098], [3.585, 2.218, 17.627], [0.369, 6.305, 22.164], [5.621, 8.891, 23.266], [0.369, 1.055, 22.165], [2.12, 7.421, 21.873], [3.87, 10.184, 23.641], [9.366, 3.915, 15.646], [5.359, 9.903, 12.868], [2.212, 1.801, 19.158], [0.941, 3.444, 19.128], [7.369, 1.055, 22.166], [3.87, 6.306, 22.164], [5.284, 3.07, 18.97], [7.137, 1.136, 20.035], [4.06, 3.601, 12.912], [9.508, 9.079, 10.443], [8.869, 8.244, 14.382], [3.384, 5.077, 16.046], [3.752, 6.306, 20.064], [5.407, -0.121, 17.585], [3.712, 7.824, 13.283], [2.902, 10.25, 12.994], [0.284, 1.53, 15.579], [6.573, 7.172, 17.636], [1.609, 0.487, 17.711], [8.353, 2.192, 16.529], [1.541, 8.82, 10.48], [7.481, 7.901, 12.653], [1.932, 3.97, 15.84], [2.642, 8.861, 19.679], [3.708, 5.306, 13.767], [9.017, 5.513, 18.228], [6.002, 6.526, 13.79], [4.629, 6.527, 15.919], [7.004, 9.187, 11.268], [2.337, 8.73, 14.11], [2.831, 1.051, 11.092]]}, "run_times": ["melt and quench of 2 cells with the learned potential PET-MAD, 64 runs (168 atoms): 3,967 to 7,503 s each on 4 vCPUs (AMD EPYC).", "r²SCAN relaxation, 128 runs (168 atoms): 435 to 2,648 s each on 16 vCPUs (AMD EPYC, Intel Xeon).", "HSE06 single point, 4 runs (168 atoms): 721 to 2,052 s each on 16 vCPUs (AMD EPYC, Intel Xeon)."]}